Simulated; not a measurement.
{"formula": "Hf6Pd7Al16", "space_group": "Fm-3m", "property": "phonon spectrum", "method": {"name": "harmonic phonons by finite displacements in r²SCAN", "program": "The DFT code for the forces and phonopy 4.13 for the interpolation, with our own scripts for the force constants and sums", "known_error": "In our tests on crystals that r²SCAN makes metals without moments, the entropy at 298 K was typically 2% from the measured one and at worst 13% too low (13 crystals), the highest optical frequency at Γ, without any longitudinal shift, typically 4% and at worst 14% (14), and the zone's boundary wasn't tested."}, "notes": ["The force constants are from frozen waves at 3 distinct wavevectors, on a superlattice that is at least 17 Å across.", "The electrons are smeared by 0.15 eV, which weakens any anomaly that comes from the Fermi surface.", "The sums over the modes are given whether or not the crystal survives to each temperature, and leave out anharmonicity, thermal expansion and the electrons' part.", "The k-points can move a metal's low modes far: in our tests a denser mesh raised one by half in one metal, and made a large imaginary one real in another.", "An instability that the Fermi surface causes between the calculated wavevectors could be missed, as could a weak one to a uniform strain.", "The Debye temperature is that of a Debye spectrum with the same mean frequency, and can lie far from the usual one, which rests on the sound waves.", "The dispersion's lines are in the reciprocal axes of the conventional cell, and run from Γ up to the wave that doubles the primitive cell. A point with * is interpolated, which is least sure for the lowest branches, and can make a real mode imaginary.", "The values leave out spin–orbit coupling."], "values": {"has_imaginary_modes": false, "highest_frequency_cm-1": 395, "optical_frequencies_at_gamma_cm-1": [64, 64, 80, 80, 80, 83, 83, 83, 112, 112, 112, 112, 112, 112, 120, 122, 122, 122, 126, 126, 126, 134, 134, 134, 139, 139, 139, 141, 141, 141, 147, 147, 169, 169, 169, 190, 202, 202, 202, 202, 202, 226, 226, 226, 242, 244, 244, 244, 246, 246, 246, 248, 248, 270, 270, 270, 271, 271, 271, 275, 275, 275, 279, 291, 291, 291, 324, 346, 346, 346, 355, 355, 355, 371, 371, 375, 386, 386, 386, 387, 387, 387, 388, 388], "frequencies_at_zone_boundary_cm-1": {"X": [48, 67, 75, 75, 81, 81, 85, 86, 86, 98, 108, 109, 109, 110, 112, 112, 113, 113, 113, 118, 118, 123, 125, 125, 128, 132, 132, 133, 134, 134, 144, 147, 147, 158, 159, 161, 161, 165, 179, 198, 208, 210, 210, 217, 220, 220, 220, 233, 236, 236, 244, 252, 254, 254, 257, 259, 264, 265, 268, 268, 272, 276, 276, 279, 279, 279, 286, 286, 305, 335, 343, 343, 348, 348, 350, 350, 353, 374, 377, 382, 382, 386, 386, 388, 389, 389, 394], "L": [58, 58, 60, 60, 70, 70, 87, 89, 100, 100, 109, 112, 112, 112, 113, 113, 113, 113, 115, 116, 120, 120, 127, 129, 129, 129, 129, 132, 132, 139, 143, 143, 147, 159, 159, 160, 160, 170, 179, 204, 204, 205, 211, 211, 217, 217, 233, 233, 233, 245, 246, 250, 250, 255, 255, 261, 262, 269, 270, 271, 271, 275, 275, 275, 275, 276, 287, 287, 299, 337, 346, 349, 349, 349, 349, 351, 352, 378, 378, 379, 379, 384, 388, 388, 389, 389, 395]}, "dispersion_cm-1": {"(ζ, 0, 0)": {"ζ = 0": [0, 0, 0, 64, 64, 80, 80, 80, 83, 83, 83, 112, 112, 112, 112, 112, 112, 120, 122, 122, 122, 126, 126, 126, 134, 134, 134, 139, 139, 139, 141, 141, 141, 147, 147, 169, 169, 169, 190, 202, 202, 202, 202, 202, 226, 226, 226, 242, 244, 244, 244, 246, 246, 246, 248, 248, 270, 270, 270, 271, 271, 271, 275, 275, 275, 279, 291, 291, 291, 324, 346, 346, 346, 355, 355, 355, 371, 371, 375, 386, 386, 386, 387, 387, 387, 388, 388], "ζ = 1/2*": [45, 45, 56, 62, 67, 81, 81, 89, 89, 90, 94, 111, 111, 112, 112, 113, 113, 116, 119, 121, 121, 125, 125, 125, 130, 131, 131, 137, 138, 138, 143, 143, 145, 147, 154, 165, 165, 171, 186, 199, 206, 206, 206, 209, 220, 224, 224, 239, 239, 239, 245, 250, 251, 251, 251, 256, 265, 269, 269, 271, 273, 273, 273, 275, 277, 277, 288, 288, 298, 330, 345, 348, 348, 352, 352, 354, 359, 373, 376, 382, 386, 386, 386, 388, 388, 388, 392], "ζ = 1": [48, 67, 75, 75, 81, 81, 85, 86, 86, 98, 108, 109, 109, 110, 112, 112, 113, 113, 113, 118, 118, 123, 125, 125, 128, 132, 132, 133, 134, 134, 144, 147, 147, 158, 159, 161, 161, 165, 179, 198, 208, 210, 210, 217, 220, 220, 220, 233, 236, 236, 244, 252, 254, 254, 257, 259, 264, 265, 268, 268, 272, 276, 276, 279, 279, 279, 286, 286, 305, 335, 343, 343, 348, 348, 350, 350, 353, 374, 377, 382, 382, 386, 386, 388, 389, 389, 394]}, "(ζ, ζ, 0)": {"ζ = 0": [0, 0, 0, 64, 64, 80, 80, 80, 83, 83, 83, 112, 112, 112, 112, 112, 112, 120, 122, 122, 122, 126, 126, 126, 134, 134, 134, 139, 139, 139, 141, 141, 141, 147, 147, 169, 169, 169, 190, 202, 202, 202, 202, 202, 226, 226, 226, 242, 244, 244, 244, 246, 246, 246, 248, 248, 270, 270, 270, 271, 271, 271, 275, 275, 275, 279, 291, 291, 291, 324, 346, 346, 346, 355, 355, 355, 371, 371, 375, 386, 386, 386, 387, 387, 387, 388, 388], "ζ = 1/2*": [50, 58, 60, 62, 80, 80, 84, 89, 92, 94, 106, 110, 110, 111, 112, 113, 113, 115, 117, 119, 120, 122, 125, 127, 128, 130, 132, 133, 135, 136, 138, 146, 151, 154, 156, 161, 163, 173, 179, 203, 204, 204, 211, 212, 216, 224, 226, 232, 236, 242, 246, 248, 251, 256, 256, 257, 263, 269, 270, 271, 272, 273, 274, 275, 278, 279, 284, 288, 300, 334, 346, 348, 349, 349, 350, 351, 352, 375, 378, 380, 383, 384, 387, 388, 388, 389, 394], "ζ = 1": [48, 67, 75, 75, 81, 81, 85, 86, 86, 98, 108, 109, 109, 110, 112, 112, 113, 113, 113, 118, 118, 123, 125, 125, 128, 132, 132, 133, 134, 134, 144, 147, 147, 158, 159, 161, 161, 165, 179, 198, 208, 210, 210, 217, 220, 220, 220, 233, 236, 236, 244, 252, 254, 254, 257, 259, 264, 265, 268, 268, 272, 276, 276, 279, 279, 279, 286, 286, 305, 335, 343, 343, 348, 348, 350, 350, 353, 374, 377, 382, 382, 386, 386, 388, 389, 389, 394]}, "(ζ, ζ, ζ)": {"ζ = 0": [0, 0, 0, 64, 64, 80, 80, 80, 83, 83, 83, 112, 112, 112, 112, 112, 112, 120, 122, 122, 122, 126, 126, 126, 134, 134, 134, 139, 139, 139, 141, 141, 141, 147, 147, 169, 169, 169, 190, 202, 202, 202, 202, 202, 226, 226, 226, 242, 244, 244, 244, 246, 246, 246, 248, 248, 270, 270, 270, 271, 271, 271, 275, 275, 275, 279, 291, 291, 291, 324, 346, 346, 346, 355, 355, 355, 371, 371, 375, 386, 386, 386, 387, 387, 387, 388, 388], "ζ = 1/4*": [36, 36, 61, 61, 63, 79, 79, 83, 91, 91, 92, 111, 111, 112, 112, 112, 115, 118, 120, 120, 121, 125, 125, 127, 129, 132, 132, 137, 137, 139, 141, 142, 142, 151, 151, 166, 166, 171, 186, 202, 202, 203, 207, 207, 220, 220, 230, 238, 238, 243, 245, 248, 248, 251, 252, 252, 267, 270, 271, 271, 272, 272, 274, 275, 275, 276, 289, 289, 295, 329, 347, 347, 348, 353, 353, 354, 361, 374, 374, 384, 384, 386, 387, 387, 388, 388, 392], "ζ = 1/2": [58, 58, 60, 60, 70, 70, 87, 89, 100, 100, 109, 112, 112, 112, 113, 113, 113, 113, 115, 116, 120, 120, 127, 129, 129, 129, 129, 132, 132, 139, 143, 143, 147, 159, 159, 160, 160, 170, 179, 204, 204, 205, 211, 211, 217, 217, 233, 233, 233, 245, 246, 250, 250, 255, 255, 261, 262, 269, 270, 271, 271, 275, 275, 275, 275, 276, 287, 287, 299, 337, 346, 349, 349, 349, 349, 351, 352, 378, 378, 379, 379, 384, 388, 388, 389, 389, 395]}}, "density_of_states": {"bin_width_cm-1": 20, "percent_of_modes": [0, 0, 2, 3, 6, 11, 12, 6, 4, 1, 7, 5, 8, 11, 3, 1, 1, 8, 3, 9]}, "mean_frequency_cm-1": 215, "mean_frequency_by_element_cm-1": {"Hf": 113, "Pd": 142, "Al": 286}, "debye_temperature_of_the_mean_frequency_K": 413, "widest_gap_cm-1": 19, "branch_groups": [{"branches": 39, "range_cm-1": [0, 190], "kinetic_energy_percent": {"Pd": 49, "Hf": 44}}, {"branches": 30, "range_cm-1": [198, 305], "kinetic_energy_percent": {"Al": 94}}, {"branches": 18, "range_cm-1": [324, 395], "kinetic_energy_percent": {"Al": 96}}], "zero_point_energy_meV_per_atom": 40.0, "vibrational_free_energy_meV_per_atom": {"50 K": 40, "100 K": 37, "200 K": 22, "298 K": -3, "600 K": -121, "1000 K": -335}, "vibrational_entropy_J_per_K_mol_atoms": {"50 K": 2.3, "100 K": 8.4, "200 K": 20.0, "298 K": 28.5, "600 K": 45.0, "1000 K": 57.6}, "isochoric_heat_capacity_J_per_K_mol_atoms": {"50 K": 5.3, "100 K": 12.8, "200 K": 20.1, "298 K": 22.5, "600 K": 24.3, "1000 K": 24.7}, "isochoric_specific_heat_at_298_K_J_per_g_K": 0.29, "mean_on_site_force_constant_N_per_m": {"Hf": 155, "Pd": 147, "Al": 138}, "rms_displacement_along_one_axis_at_298_K_Å": {"Hf": 0.07, "Pd": 0.072, "Al": 0.074}, "rms_displacement_along_one_axis_at_0_K_Å": {"Hf": 0.031, "Pd": 0.036, "Al": 0.049}}, "structure": {"cell": {"a": 12.313}, "sites": [["Hf", "24e", 0.3171, 0, 0], ["Pd", "4a", 0, 0, 0], ["Pd", "24d", 0, 0.25, 0.25], ["Al", "32f", 0.1202, 0.1202, 0.1202], ["Al", "32f", 0.3341, 0.3341, 0.3341]], "relaxed_in": "r²SCAN", "starting_structure": "a calculated one from the Materials Project"}, "ground_state": {"method": "r²SCAN", "program": "dft", "energy_above_hull_meV_per_atom": 0, "magnetic_order": "none"}, "notes_on_the_results": {"notes": ["The zone's boundary is listed only where a wave doubles the cell. The softest mode there has 89% of its kinetic energy on Hf, and moves the atoms mostly across the wavevector. Hf moves furthest."]}, "run_times": {"this_property": ["r²SCAN single point, 28 runs: from 15 s (29 atoms, 6×6×6 k-mesh) to 9.9 min (58 atoms, 108 k-points) on 16 vCPUs, summing to 2.1 h.", "phonopy, phonon spectrum and thermal properties from given force constants (29 atoms): 2 s on 4 vCPUs (Intel Xeon).", "phonopy, phonon density of states from given force constants (29 atoms): 3 s on 4 vCPUs (Intel Xeon).", "phonopy, phonon dispersion from given force constants (29 atoms): 2 s on 4 vCPUs (Intel Xeon).", "Together these used 33 vCPU-hours."]}}